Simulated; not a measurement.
{"formula": "PuPt5", "space_group": "F-43m", "property": "electric field gradients and quadrupole couplings", "method": {"name": "r²SCAN", "program": "dft", "known_error": "These runs use the DFT code's usual PAW data, as the ground state did."}, "notes": ["The gradients are for atoms at rest. Vzz is the tensor's principal value of largest size. A site's number counts its element's sites in the structure's order.", "Spin–orbit coupling is left out, which can move the gradients at and beside Pu and Pt. In our tests it moved some heavy elements' by next to nothing, and Bi's in Bi₂Se₃ by over half.", "The gradients are those of the magnetic state, whose order, uneven filling of the orbitals or slight distortion can give a site a gradient or an asymmetry that the structure's symmetry forbids. Where it makes a site's atoms differ, the largest is given.", "The remaining notes are on the crystal's structure and ground state.", "A real form can lie above another if it is made at high pressure or temperature. DFT can also misrank two forms, as r²SCAN puts rutile above anatase, and hcp Co above bcc.", "A partly filled 5f shell has several states in r²SCAN, and a calculation can end in one that is up to 0.1 eV per atom above the lowest, with another gap and another ranking of the magnetic orders. In our tests, r²SCAN's volumes for metals with moments on plutonium ran from 6% too small to 10% too large.", "The ground state's moments on plutonium are the spins alone, without the orbital moments that spin–orbit coupling brings. The real moments on plutonium, and their order, may be quite different, and in many such metals they vanish.", "DFT can miss strong correlation in the 5f bands of plutonium, so the real states at the Fermi level may be quite different.", "r²SCAN can give a metal moments that are too large, or that the real one lacks, and can choose the wrong order."], "caution": "Some of these results are doubtful; see the notes after them.", "structure": {"cell": {"a": 7.49}, "sites": [["Pu", "4a", 0, 0, 0], ["Pt", "4c", 0.25, 0.25, 0.25], ["Pt", "16e", 0.6245, 0.6245, 0.6245]], "relaxed_in": "r²SCAN", "starting_structure": "a calculated one from the Materials Project"}, "values": {"sites": {"Pu": {"Vzz_1e21_V_per_m2": null}, "Pt1": {"Vzz_1e21_V_per_m2": -0.36, "asymmetry": 0.0, "Vzz_axis": "along ⟨100⟩"}, "Pt2": {"Vzz_1e21_V_per_m2": -15.8, "asymmetry": 0.08, "Vzz_axis": "along ⟨111⟩"}}}, "ground_state": {"method": "r²SCAN", "program": "dft", "energy_above_hull_meV_per_atom": 88, "magnetic_order": "antiferromagnetic"}, "notes_on_the_results": {"notes": ["In 10²¹ V/m², Vzz comes out as −2.25 (asymmetry 0.00) at Pu. That isn't given as a value, since the f shell may be partly filled, and this calculation can't be relied on for which of its orbitals are filled.", "At Pt1, a coarser mesh of k-points changes the gradient by 24%.", "By Löwdin's projections in the DFT code, Pt1's d orbitals hold 9.10 electrons, and dxy + dx²−y² − (dxz + dyz)/2 − dz² is 0.00, with z along the axis of Vzz; Pt2's d orbitals hold 8.88 electrons, and dxy + dx²−y² − (dxz + dyz)/2 − dz² is +0.17, with z along the axis of Vzz. These counts move charge from anions to cations, so they compare only between sites with like neighbours, and to about 0.03 electron. A positive imbalance makes Vzz more positive, but uneven p orbitals, which aren't counted, often outweigh it.", "The structure's symmetry would allow no gradient at Pt1, but the magnetic order, or a distortion too slight to be shown, breaks that symmetry.", "The gradient at Pt1 and Pt2 is what is left of large parts that cancel.", "We haven't compared a gradient at Pt1 and Pt2 with measurement, so the known error doesn't cover it.", "The remaining notes are on the crystal's structure and ground state.", "The crystal lies 88 meV per atom above another structure of this formula, in space group P6/mmm.", "In its magnetic order, a distortion strains the crystal by up to 0.3%, which is averaged out in the structure that is given."]}, "run_times": {"this_property": ["r²SCAN single point with electric field gradients, 3 runs (12 atoms, 864 k-points, spin-polarised): 85 s to 2.5 min each on 16 vCPUs (Intel Xeon), summing to 6.4 min.", "r²SCAN search for the lowest filling of the orbitals with electric field gradients (12 atoms, 864 k-points, spin-polarised): 4.2 min on 16 vCPUs (Intel Xeon).", "r²SCAN single point with electric field gradients on a coarser k-mesh as a check, 3 runs (12 atoms, 490 k-points, spin-polarised): 2.7 to 4.0 min each on 4 vCPUs (Intel Xeon), summing to 10 min.", "r²SCAN search for the lowest filling of the orbitals with electric field gradients on a coarser k-mesh as a check (12 atoms, 490 k-points, spin-polarised): 12 min on 4 vCPUs (Intel Xeon).", "r²SCAN single point (12 atoms, 400 k-points, spin-polarised): 49 s on 16 vCPUs (AMD EPYC).", "Together these used 4.5 vCPU-hours."]}}